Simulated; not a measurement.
{"material": "amorphous Sr₀.₆Ti₀.₄O₁.₀₂N₀.₂₅ on 4H-SiC", "family": "amorphous insulators on GaN and silicon carbide", "design": {"channel": "4H-SiC", "host": "Sr", "guest": "Ti", "share": 0.4, "nitrogen": 0.2}, "what": "one cell of amorphous Sr₀.₆Ti₀.₄O₁.₀₂N₀.₂₅", "formula": "Sr27Ti18N12O45", "method": "Quenched from the melt with the learned potential PET-MAD, which also gave the vibrations, and relaxed with its cell in r²SCAN (our DFT code). The gap with vibrations is from one snapshot, so its difference from the gap at rest is noisy. A gap is at Γ. It passes over one filled level for every 20 anions, and up to as many empty ones that are spread over fewer than ten atoms. The optical permittivity is from r²SCAN in VASP.", "check_against_measurements": {"summary": "Barriers for holes were compared with 18 photoemission values from three groups, mostly of simple oxides on GaN. A change of insulator within one group's values was 0.63 eV off, against 1.03 eV for predicting no change, but among the metal oxides alone it was hardly better than predicting no change. Barriers for electrons failed the same check (1.6 eV off, no better than no change), and oxynitrides, the interface's own dipole and the other properties are unchecked.", "properties": {"barrier for holes": {"bar": "missed, with an error in a change of 0.63 eV, where 0.5 was allowed and predicting no change gives 1.03", "least_change_taken_as_resolved": "0.65 eV"}}, "failed": {"barrier for electrons": "an error in a change of 1.63 eV, against a bar of 0.50 and 1.60 for predicting no change"}}, "known_limit": "Against 12 measured cases on GaN and SiC, ten of this method's conduction edges were within about 0.8 eV, as often high as low. MgO's was about 3 eV too low, and that of an oxide of Al and Ti 1.5 eV too high. So a change in the barrier for electrons between insulators was no better than predicting none.", "caveats": ["By our own rule, a cell is partly crystallised if its cations' strongest Bragg peak is over half a perfect crystal's. Glassy ones have 0.15 to 0.4 of it, and some lie between.", "The hybrid's gaps of these glasses can miss those of real films by about 2 eV either way. Silica's is 9.9 eV against a measured 8.9 (Afanas'ev and Stesmans, 2000), and MgO's barriers on GaN are 2.3 eV for holes and 0.1 for electrons, against a measured 1.2 and 2.8 (Supardan and colleagues, 2019)."], "quench_ps": 13.8, "partly_crystallised": false, "density_g_cm3": 3.933, "optical_permittivity_zz": 3.669, "gap_ev": {"r2scan": 3.325, "hse06": 3.98, "dielectric_dependent_pbe0": 4.907, "dielectric_dependent_pbe0_with_vibrations": 4.936}, "cations": {"Sr": {"anions_around": 6.111, "median_bond_angstrom": 2.59}, "Ti": {"anions_around": 4.056, "median_bond_angstrom": 1.846}}, "largest_force_left_ev_angstrom": 0.044, "structure_from_learned_potential": {"lattice_angstrom": [[12.059, 0.0, 0.0], [0.0, 12.059, 0.0], [0.0, 0.0, 12.059]], "sites_fractional": [["O", 0.516, 0.458, 0.8202], ["Sr", 0.6555, 0.8933, 0.3549], ["Sr", 0.6042, 0.1939, 0.1341], ["O", 0.9782, 0.0044, 0.6439], ["Sr", 0.5173, 0.8984, 0.6894], ["Ti", 0.9861, 0.6324, 0.1514], ["O", 0.6715, 0.54, 0.4114], ["Sr", 0.8564, 0.5017, 0.3547], ["O", 0.8405, 0.6502, 0.7985], ["O", 0.6728, 0.5415, 0.9763], ["Sr", 0.8482, 0.337, 0.6834], ["O", 0.1156, 0.7016, 0.1939], ["O", 0.3423, 0.7242, 0.4232], ["O", 0.1991, 0.9564, 0.1157], ["Ti", 0.8691, 0.7603, 0.8926], ["Sr", 0.7285, 0.6944, 0.1282], ["O", 0.4113, 0.4648, 0.5129], ["N", 0.511, 0.1926, 0.3156], ["Sr", 0.389, 0.5401, 0.055], ["N", 0.356, 0.3227, 0.6996], ["O", 0.5257, 0.1228, 0.6651], ["Sr", 0.5615, 0.3453, 0.6398], ["O", 0.3369, 0.8614, 0.6094], ["Ti", 0.0702, 0.1203, 0.6244], ["N", 0.2084, 0.6938, 0.8273], ["O", 0.5532, 0.7317, 0.2193], ["Ti", 0.3824, 0.3537, 0.8545], ["O", 0.9177, 0.2634, 0.8853], ["O", 0.8877, 0.6732, 0.2576], ["O", 0.746, 0.3272, 0.0458], ["Sr", 0.341, 0.0495, 0.9958], ["Ti", 0.4286, 0.0757, 0.2993], ["Ti", 0.3293, 0.7785, 0.8738], ["N", 0.5396, 0.9779, 0.8937], ["O", 0.844, 0.9298, 0.4106], ["O", 0.3522, 0.5155, 0.2421], ["O", 0.9757, 0.8472, 0.8315], ["Ti", 0.6993, 0.6044, 0.5446], ["O", 0.2131, 0.9076, 0.3676], ["Sr", 0.296, 0.7891, 0.2137], ["Ti", 0.6656, 0.0936, 0.6323], ["O", 0.2829, 0.1396, 0.3116], ["O", 0.962, 0.4832, 0.138], ["O", 0.464, 0.0262, 0.1578], ["O", 0.7254, 0.8202, 0.9207], ["Ti", 0.3319, 0.868, 0.4615], ["Sr", 0.5357, 0.8616, 0.0697], ["O", 0.2009, 0.3608, 0.4611], ["Ti", 0.6133, 0.405, 0.9309], ["Sr", 0.1072, 0.8164, 0.9961], ["Sr", 0.1284, 0.2884, 0.9009], ["O", 0.12, 0.1375, 0.7666], ["Sr", 0.8843, 0.4928, 0.9399], ["Ti", 0.1879, 0.539, 0.8013], ["N", 0.1923, 0.0695, 0.5387], ["Sr", 0.8623, 0.1294, 0.4131], ["O", 0.5902, 0.7006, 0.5952], ["O", 0.0501, 0.0639, 0.3051], ["Sr", 0.4904, 0.5992, 0.3523], ["Ti", 0.6838, 0.9764, 0.8882], ["N", 0.9286, 0.6904, 0.0184], ["N", 0.9933, 0.2422, 0.566], ["O", 0.8039, 0.1284, 0.2133], ["N", 0.9651, 0.9739, 0.0791], ["Sr", 0.9344, 0.2815, 0.1531], ["Sr", 0.1751, 0.5943, 0.434], ["O", 0.7229, 0.9009, 0.1577], ["O", 0.0949, 0.1794, 0.0759], ["Sr", 0.6323, 0.6343, 0.8005], ["O", 0.9547, 0.3151, 0.345], ["Sr", 0.9812, 0.612, 0.6461], ["Sr", 0.9972, 0.8285, 0.3567], ["Ti", 0.1805, 0.0581, 0.3878], ["Sr", 0.3889, 0.6522, 0.6295], ["Sr", 0.9537, 0.0474, 0.8562], ["Sr", 0.3278, 0.1189, 0.7154], ["O", 0.732, 0.2134, 0.5719], ["O", 0.275, 0.9193, 0.8497], ["N", 0.2741, 0.4511, 0.9001], ["Ti", 0.776, 0.2345, 0.9306], ["Sr", 0.8326, 0.8744, 0.5972], ["O", 0.7438, 0.0152, 0.7485], ["N", 0.7577, 0.0825, 0.9847], ["Sr", 0.1395, 0.8619, 0.6826], ["N", 0.2192, 0.5297, 0.6446], ["N", 0.6882, 0.3047, 0.8294], ["O", 0.6576, 0.9716, 0.5471], ["O", 0.7164, 0.4944, 0.6471], ["Sr", 0.3551, 0.337, 0.3285], ["Ti", 0.2912, 0.4066, 0.5891], ["O", 0.0778, 0.7447, 0.5278], ["O", 0.3521, 0.7571, 0.025], ["O", 0.0448, 0.4833, 0.8134], ["Ti", 0.0824, 0.047, 0.1456], ["O", 0.4464, 0.9454, 0.3998], ["O", 0.4561, 0.7379, 0.8003], ["Ti", 0.8168, 0.0124, 0.1175], ["Ti", 0.0444, 0.3413, 0.4644], ["O", 0.8277, 0.6774, 0.5286], ["O", 0.4954, 0.3503, 0.0083], ["O", 0.9966, 0.4813, 0.4955], ["O", 0.3264, 0.2171, 0.8975]]}, "structure_after_r2scan": {"lattice_angstrom": [[12.289, -0.021, 0.124], [-0.021, 11.874, -0.188], [0.124, -0.188, 11.911]], "sites_fractional": [["O", 0.5, 0.4491, 0.8806], ["Sr", 0.6624, 0.8738, 0.3668], ["Sr", 0.6223, 0.2181, 0.1826], ["O", 0.9643, 0.0211, 0.6335], ["Sr", 0.5128, 0.8913, 0.7065], ["Ti", 0.9805, 0.6343, 0.1442], ["O", 0.662, 0.5077, 0.4071], ["Sr", 0.8555, 0.5052, 0.352], ["O", 0.8322, 0.6315, 0.7915], ["O", 0.6805, 0.5469, 0.9861], ["Sr", 0.8162, 0.3243, 0.6926], ["O", 0.1029, 0.7137, 0.1836], ["O", 0.3589, 0.7232, 0.4164], ["O", 0.202, 0.9611, 0.1013], ["Ti", 0.8663, 0.7502, 0.8805], ["Sr", 0.7303, 0.7039, 0.1196], ["O", 0.3967, 0.4671, 0.4808], ["N", 0.5013, 0.2193, 0.3544], ["Sr", 0.3823, 0.5399, 0.0371], ["N", 0.3671, 0.3231, 0.6696], ["O", 0.5229, 0.1062, 0.6602], ["Sr", 0.5495, 0.3155, 0.5427], ["O", 0.341, 0.87, 0.6019], ["Ti", 0.0642, 0.1321, 0.6287], ["N", 0.2092, 0.703, 0.8287], ["O", 0.5658, 0.7348, 0.2293], ["Ti", 0.3795, 0.3581, 0.8249], ["O", 0.9152, 0.2631, 0.8963], ["O", 0.8816, 0.6763, 0.2515], ["O", 0.7563, 0.3364, 0.0749], ["Sr", 0.3563, 0.0615, 0.9936], ["Ti", 0.4339, 0.0934, 0.3151], ["Ti", 0.3352, 0.7789, 0.8745], ["N", 0.5434, 0.9693, 0.9111], ["O", 0.8468, 0.92, 0.4143], ["O", 0.3202, 0.5477, 0.233], ["O", 0.9696, 0.8385, 0.8124], ["Ti", 0.686, 0.5802, 0.5412], ["O", 0.2281, 0.905, 0.3666], ["Sr", 0.2874, 0.7596, 0.2112], ["Ti", 0.663, 0.0778, 0.6374], ["O", 0.2869, 0.1411, 0.3089], ["O", 0.9686, 0.482, 0.1333], ["O", 0.4772, 0.0651, 0.1688], ["O", 0.7338, 0.8196, 0.9178], ["Ti", 0.3488, 0.8698, 0.4523], ["Sr", 0.5296, 0.8789, 0.0994], ["O", 0.1965, 0.3597, 0.4416], ["Ti", 0.6144, 0.4091, 0.9809], ["Sr", 0.0987, 0.8187, 0.9901], ["Sr", 0.1272, 0.2909, 0.8993], ["O", 0.1172, 0.1272, 0.7712], ["Sr", 0.8842, 0.4858, 0.9373], ["Ti", 0.1855, 0.5452, 0.7929], ["N", 0.1825, 0.0826, 0.5344], ["Sr", 0.8747, 0.1202, 0.4244], ["O", 0.5841, 0.6838, 0.588], ["O", 0.0577, 0.0566, 0.3037], ["Sr", 0.4948, 0.5839, 0.3286], ["Ti", 0.6845, 0.975, 0.9014], ["N", 0.9256, 0.6891, 0.0095], ["N", 0.9959, 0.267, 0.5867], ["O", 0.8094, 0.1336, 0.2301], ["N", 0.9677, 0.9879, 0.0745], ["Sr", 0.943, 0.2807, 0.1581], ["Sr", 0.1799, 0.5947, 0.42], ["O", 0.7235, 0.9071, 0.1654], ["O", 0.1104, 0.1919, 0.0831], ["Sr", 0.6224, 0.6049, 0.8005], ["O", 0.9519, 0.3089, 0.353], ["Sr", 0.9825, 0.6067, 0.64], ["Sr", 0.0029, 0.8324, 0.3493], ["Ti", 0.1852, 0.0567, 0.3834], ["Sr", 0.388, 0.6523, 0.6144], ["Sr", 0.9415, 0.0464, 0.8526], ["Sr", 0.3254, 0.1126, 0.6993], ["O", 0.7258, 0.1947, 0.5643], ["O", 0.3066, 0.925, 0.8381], ["N", 0.2688, 0.4509, 0.8813], ["Ti", 0.7765, 0.2394, 0.9544], ["Sr", 0.8416, 0.8596, 0.5987], ["O", 0.7422, 0.0256, 0.7619], ["N", 0.7536, 0.0851, 0.0023], ["Sr", 0.1435, 0.8669, 0.6767], ["N", 0.2186, 0.5301, 0.6329], ["N", 0.6831, 0.3097, 0.8662], ["O", 0.6608, 0.9433, 0.565], ["O", 0.6833, 0.4676, 0.6423], ["Sr", 0.338, 0.3479, 0.2923], ["Ti", 0.2881, 0.406, 0.5681], ["O", 0.0699, 0.7515, 0.5263], ["O", 0.3625, 0.7581, 0.0261], ["O", 0.0468, 0.4922, 0.8119], ["Ti", 0.0902, 0.053, 0.1401], ["O", 0.4607, 0.9549, 0.395], ["O", 0.4525, 0.7195, 0.796], ["Ti", 0.8194, 0.0177, 0.1277], ["Ti", 0.0435, 0.3482, 0.465], ["O", 0.8178, 0.6462, 0.5268], ["O", 0.5229, 0.3828, 0.1022], ["O", 0.0094, 0.4962, 0.4728], ["O", 0.3352, 0.2237, 0.8814]]}, "run_times": ["r²SCAN and HSE06 on the channel's crystal in our DFT code (8 atoms): 8 s on 16 vCPUs (Intel Xeon).", "melt, quench and vibrations of the glass with PET-MAD, 6 runs (102 atoms): 1,226 to 2,129 s each on 4 vCPUs (AMD EPYC, Intel Xeon).", "r²SCAN relaxation of the glass in our DFT code, 6 runs (102 atoms): 245 to 1,221 s each on 16 vCPUs (Intel Xeon).", "levels of the glass in our DFT code, once with HSE06 and twice with dielectric-dependent PBE0, 6 runs (102 atoms): 461 to 1,799 s each on 16 vCPUs (Intel Xeon).", "melt and quench of the insulator on the channel with PET-MAD, 10 runs (281 atoms): 796 to 1,442 s each on 16 vCPUs (AMD EPYC, Intel Xeon).", "r²SCAN relaxation of the stack in our DFT code, 10 runs (377 atoms): 291 to 972 s each on 16 vCPUs (Intel Xeon)."]}